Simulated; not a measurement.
{"formula": "V3NiRu4", "space_group": "I4/mmm", "property": "plasma frequency and Fermi velocity", "method": {"name": "r²SCAN", "program": "The DFT code and BoltzTraP2 26.3.1", "known_error": "In our tests on 28 metals, its plasma frequencies missed the measured ones by 13% in the median and were mostly too high, most of all in the magnets Fe and FeSn, at 1.7 and 2.6 times the measured."}, "notes": ["BoltzTraP2 interpolated the bands from 1183 irreducible k-points. The sums over the Fermi surface are at 300 K, without spin–orbit coupling. The plasma frequency is Drude's, unscreened. All electrons are taken to have one mean free path λ, which isn't calculated. Correlations that make electrons heavier are left out.", "These are the figures of the magnetic order that is given, and can change much with that order.", "The remaining notes are on the crystal's structure and ground state.", "r²SCAN can give a metal moments that are too large, or that the real one lacks, and can choose the wrong order."], "values": {"plasma_frequency_eV": 3.8, "rms_fermi_velocity_1e5_m_per_s": 3.15, "resistivity_times_mean_free_path_1e-16_ohm_m2": 13.2, "lowest_plasma_frequency_eV": 3.67, "highest_plasma_frequency_eV": 3.86, "resistivity_times_mean_free_path_along_best_axis_1e-16_ohm_m2": 12.6, "resistivity_times_mean_free_path_along_worst_axis_1e-16_ohm_m2": 14.7, "spin_polarisation_of_current_percent": -17}, "structure": {"cell": {"a": 4.214, "c": 11.769}, "sites": [["V", "2a", 0, 0, 0], ["V", "4e", 0, 0, 0.2608], ["Ni", "2b", 0, 0, 0.5], ["Ru", "8g", 0, 0.5, 0.1286]], "relaxed_in": "r²SCAN", "starting_structure": "a calculated one from the Alexandria database"}, "ground_state": {"method": "r²SCAN", "program": "dft", "energy_above_hull_meV_per_atom": 30, "magnetic_order": "ferromagnetic"}, "notes_on_the_results": {"notes": ["The plasma frequency is 3.86 eV in the ab plane and 3.67 along c, with a root mean square of 3.80.", "The resistivity times λ is 12.6 × 10⁻¹⁶ Ω m² in the ab plane and 14.7 along c, with a harmonic mean of 13.2.", "The mean plasma frequency is 2.45 eV for the majority spin and 2.90 eV for the minority spin, which add in squares. In these sums the two spins have 0.10 and 0.62 states per eV and atom, with root-mean-square velocities of 5.36 and 2.60 × 10⁵ m/s. With one relaxation time, the current's spin polarisation is 17%, in favour of the minority spin."]}, "run_times": {"this_property": ["r²SCAN single point with band energies, 8 runs (8 atoms, 864 k-points, spin-polarised): from 12 s (bands at 87 k-points) to 28 s (bands at 591 k-points) on 16 vCPUs (AMD EPYC), summing to 2.8 min.", "BoltzTraP2, band interpolation and Boltzmann transport, 4 runs (8 atoms, 15 bands): from 6 s (87 irreducible k-points) to 18 s (1,183 irreducible k-points) on 4 vCPUs (Intel Xeon), summing to 42 s.", "Together these used 47 vCPU-minutes."]}}